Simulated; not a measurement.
{"material": "amorphous Hf₅₄Ti₂₄Zr₂₂ oxide", "family": "amorphous high-κ oxides", "design": {"base": "Hf", "second": "Ti", "second_percent": 24, "third": "Zr", "third_percent": 22, "fourth": null, "fourth_percent": 0, "nitrogen": 0}, "nominal_atomic_percent": {"Hf": 18.0, "O": 66.67, "Ti": 8.0, "Zr": 7.33}, "method": "One cell of this glass, which learned potentials quenched from the melt and DFT then relaxed. One cell's values scatter about the glass's. Springs kept the hot anions from pairing. So fast a quench leaves more disorder than a real glass has, and the composition may really crystallise or unmix. VASP then calculated the cells in r²SCAN+rVV10 at one k-point, without spin. A cell counts as relaxed if no force is over 0.15 eV/Å. A learned potential proposes how the ions follow a strain or a field, and directions in which it slides are pinned. That can leave one cell's modulus a fifth too high. The moduli are Voigt's averages, an upper bound. Neighbours are counted within 1.32 times the cation's usual distance to its three nearest anions, and their means are over the cations. The mean bond length averages each kind of bond's median. The formation energy is from the elements' crystals and molecules, whose runs had their own cutoff and k-meshes, with no correction. The electrons' responses are plain r²SCAN's. The spectrum is of independent electrons on a finer mesh, with the empty bands raised by HSE06's shift. Tauc's line is fitted where α is 30,000 to 200,000 per cm, and no gap is given where it ends well below the cells' lowest transitions. The index is at 633 nm, from ε∞ in a finite field, with that spectrum's dispersion.", "check_against_measurements": {"summary": "Against measurements on dense films and bulk glasses of oxides and oxynitrides, this method's mean error, and its root-mean-square error in a change, were: density 1% low and 5% (45 cases); Young's modulus 18% low and 21% (29 cases); index 1% high and 3% (34 cases); dielectric constant κ 3% low and 37% (76 cases); Tauc gap 13% low and 23% (31 cases, and 1 with no value). Over amorphous materials of all sorts, they were 1% high and 2% for 50 bond lengths, and 1% high and 13% for 53 coordination numbers. No formation energy or thermal conductivity was compared.", "properties": {"density": {"bar": "met", "least_change_taken_as_resolved": "12%"}, "Young's modulus": {"bar": "missed, with an error in a change of 21% (23% among films), against a bar of 11% and 64% for predicting no change", "least_change_taken_as_resolved": "26%"}, "refractive index": {"bar": "missed, with an error in a change of 4.1% among films, against a bar of 3.5% and 19% for predicting no change", "least_change_taken_as_resolved": "7%"}, "dielectric constant κ": {"bar": "missed, with an error in a change of 37% (45% among films), against a bar of 15% and 90% for predicting no change", "least_change_taken_as_resolved": "57%"}, "Tauc gap": {"bar": "missed, with an error in a change of 23%, against a bar of 9% and 39% for predicting no change", "least_change_taken_as_resolved": "26%"}, "mean bond length": {"bar": "missed, with an error in a change of 2.7% among films, against a bar of 2% and 22% for predicting no change", "least_change_taken_as_resolved": "4%"}, "mean coordination number": {"bar": "missed, with an error in a change of 13% (15% among films), against a bar of 10% and 69% for predicting no change", "least_change_taken_as_resolved": "17%"}}}, "atoms_in_the_cell": {"Hf": 18, "O": 66, "Ti": 8, "Zr": 7}, "density_g_per_cm3": 7.575, "mean_coordination": 6.424, "mean_bond_length_angstrom": 2.08, "formation_energy_ev_per_atom": -3.616, "failures": ["It gave no elastic constants. They came out unstable, which this method's noise can cause."], "structure_from_the_learned_potential": {"cubic_cell_side_angstrom": 10.548, "positions_angstrom": {"Hf": [[8.285, 7.408, 2.542], [7.189, 4.759, 9.751], [5.873, 8.85, 4.254], [10.051, 6.22, 10.518], [9.413, 9.751, 4.574], [5.283, 5.874, 2.468], [2.468, 7.741, 1.101], [10.468, 5.014, 5.326], [2.101, 4.744, 2.276], [3.358, 10.06, 9.326], [0.172, 2.152, 3.086], [8.428, 4.23, 2.205], [1.818, 7.218, 7.807], [6.957, 8.621, 10.484], [6.651, 5.917, 5.554], [3.572, 0.043, 6.007], [0.508, 10.099, 7.287], [6.488, 9.531, 7.64]], "O": [[8.736, 7.738, 0.484], [7.574, 2.873, 5.706], [10.047, 1.29, 7.671], [3.215, 6.508, 2.779], [6.355, 7.586, 1.84], [4.181, 4.076, 2.224], [2.808, 7.945, 9.55], [4.227, 6.549, 0.622], [9.485, 0.254, 10.317], [2.185, 8.879, 2.777], [3.769, 8.915, 4.784], [6.193, 1.975, 0.698], [1.377, 5.958, 0.864], [5.308, 10.051, 2.745], [0.164, 8.358, 8.281], [2.909, 3.35, 7.913], [9.948, 3.582, 6.749], [3.388, 5.75, 8.462], [3.489, 9.61, 0.778], [2.561, 9.277, 7.393], [0.353, 6.761, 6.346], [6.767, 7.703, 6.607], [2.812, 3.836, 0.293], [0.897, 5.778, 8.952], [5.151, 8.612, 9.047], [9.748, 3.847, 3.807], [5.993, 2.154, 3.553], [1.939, 3.134, 3.522], [4.668, 1.943, 5.758], [4.658, 0.282, 7.881], [5.384, 6.914, 4.284], [8.664, 2.148, 2.203], [7.29, 5.509, 3.475], [7.829, 8.217, 4.309], [5.691, 10.124, 5.765], [2.945, 6.644, 6.127], [4.015, 1.461, 9.944], [6.362, 6.604, 9.735], [1.656, 4.079, 5.994], [0.591, 8.344, 0.472], [7.863, 9.726, 1.558], [5.375, 3.681, 9.641], [7.559, 0.25, 4.213], [1.101, 5.887, 3.858], [7.155, 0.956, 7.266], [8.759, 6.037, 8.834], [0.518, 0.501, 1.73], [5.671, 5.086, 7.042], [0.757, 3.127, 9.051], [8.95, 4.444, 0.201], [9.533, 5.93, 2.067], [4.483, 4.472, 4.698], [8.613, 5.848, 5.927], [6.579, 10.5, 9.68], [0.86, 9.186, 5.332], [9.127, 9.424, 6.53], [7.701, 3.014, 8.69], [3.026, 0.755, 4.155], [7.933, 8.628, 8.722], [9.878, 8.732, 2.869], [0.533, 3.153, 1.318], [1.865, 1.118, 6.61], [3.73, 1.56, 1.952], [6.649, 4.771, 1.206], [10.186, 0.994, 4.6], [1.51, 0.313, 9.299]], "Ti": [[6.495, 1.486, 5.297], [3.475, 10.317, 2.579], [1.113, 2.701, 7.199], [4.417, 2.778, 0.634], [9.964, 9.578, 1.085], [4.558, 6.85, 9.446], [8.583, 2.399, 7.215], [2.155, 4.377, 9.288]], "Zr": [[3.973, 2.623, 3.849], [0.351, 1.594, 10.426], [2.045, 7.667, 4.508], [5.938, 1.712, 9.018], [3.734, 4.745, 6.52], [7.047, 0.946, 2.194], [8.993, 7.392, 7.346]]}}, "structure_relaxed_by_dft": {"cubic_cell_side_angstrom": 10.506, "positions_angstrom": {"Hf": [[8.279, 7.346, 2.523], [7.145, 4.747, 9.685], [5.903, 8.811, 4.247], [10.015, 6.216, 10.402], [9.392, 9.708, 4.562], [5.279, 5.844, 2.443], [2.47, 7.693, 1.074], [10.428, 4.989, 5.311], [2.04, 4.691, 2.227], [3.348, 10.02, 9.314], [0.172, 2.124, 3.127], [8.477, 4.191, 2.136], [1.823, 7.203, 7.744], [6.925, 8.583, 10.445], [6.608, 5.843, 5.504], [3.535, 0.049, 5.987], [0.493, 10.085, 7.284], [6.45, 9.504, 7.6]], "O": [[8.704, 7.717, 0.473], [7.526, 2.9, 5.697], [10.004, 1.31, 7.721], [3.176, 6.477, 2.736], [6.347, 7.56, 1.835], [4.14, 4.074, 2.214], [2.788, 7.905, 9.498], [4.236, 6.502, 0.604], [9.448, 0.236, 10.289], [2.105, 8.828, 2.747], [3.744, 8.938, 4.63], [6.188, 1.99, 0.694], [1.469, 5.829, 0.643], [5.318, 10.002, 2.735], [0.151, 8.313, 8.231], [2.871, 3.366, 7.95], [9.927, 3.571, 6.733], [3.347, 5.729, 8.433], [3.487, 9.532, 0.812], [2.552, 9.249, 7.365], [0.387, 6.793, 6.211], [6.71, 7.684, 6.524], [2.705, 3.625, 0.344], [0.84, 5.753, 8.794], [5.119, 8.585, 9.009], [9.7, 3.832, 3.816], [5.972, 2.145, 3.557], [1.936, 3.12, 3.508], [4.628, 1.961, 5.765], [4.631, 0.29, 7.854], [5.382, 6.892, 4.242], [8.64, 2.103, 2.212], [7.311, 5.489, 3.43], [7.858, 8.164, 4.297], [5.628, 10.097, 5.742], [2.979, 6.63, 6.081], [4.002, 1.414, 9.927], [6.344, 6.601, 9.693], [1.686, 4.069, 5.962], [0.581, 8.231, 0.464], [7.862, 9.669, 1.575], [5.317, 3.673, 9.613], [7.512, 0.221, 4.216], [1.072, 5.849, 3.797], [7.132, 0.958, 7.232], [8.703, 6.038, 8.762], [0.518, 0.532, 1.736], [5.673, 5.102, 7.1], [0.729, 3.16, 9.065], [8.925, 4.42, 0.124], [9.575, 5.904, 1.989], [4.602, 4.478, 4.719], [8.576, 5.813, 5.891], [6.545, 10.452, 9.669], [0.87, 9.208, 5.317], [9.075, 9.42, 6.513], [7.653, 3.01, 8.646], [2.967, 0.786, 4.157], [7.879, 8.587, 8.666], [9.872, 8.689, 2.854], [0.407, 3.241, 1.394], [1.85, 1.136, 6.616], [3.766, 1.515, 1.994], [6.659, 4.757, 1.19], [10.09, 1.033, 4.664], [1.492, 0.317, 9.292]], "Ti": [[6.468, 1.494, 5.291], [3.456, 10.195, 2.676], [1.135, 2.729, 7.215], [4.379, 2.72, 0.671], [9.93, 9.511, 1.078], [4.552, 6.816, 9.385], [8.552, 2.39, 7.199], [2.106, 4.422, 9.35]], "Zr": [[3.965, 2.632, 3.846], [0.323, 1.62, 10.409], [1.994, 7.605, 4.474], [5.906, 1.713, 9.0], [3.743, 4.714, 6.535], [7.009, 0.925, 2.182], [8.936, 7.385, 7.272]]}}, "run_times": ["melt and quench on the learned potential PET-MAD-S 1.6 (with VASP's single points, to correct its pressure), 6 runs (99 to 102 atoms): 8,014 to 10,184 s each on 4 vCPUs (AMD EPYC).", "r²SCAN+rVV10 relaxation in VASP, 6 runs (99 to 102 atoms): 538 to 1,526 s each on 16 vCPUs (AMD EPYC, Intel Xeon).", "r²SCAN response to a field in VASP, 4 runs (99 to 102 atoms): 1,146 to 3,592 s each on 16 vCPUs (AMD EPYC, Intel Xeon).", "r²SCAN+rVV10 force constants in VASP, 4 runs (99 to 102 atoms): 641 to 1,491 s each on 16 vCPUs (AMD EPYC, Intel Xeon).", "r²SCAN+rVV10 elastic constants in VASP, 5 runs (99 to 102 atoms): 1,304 to 2,618 s each on 16 vCPUs (AMD EPYC, Intel Xeon).", "HSE06 levels in VASP, 4 runs (99 to 102 atoms): 174 to 319 s each on 16 vCPUs (AMD EPYC, Intel Xeon).", "r²SCAN optical spectrum in VASP, 4 runs (99 to 102 atoms): 544 to 1,036 s each on 16 vCPUs (AMD EPYC, Intel Xeon).", "r²SCAN+rVV10 elastic constants in VASP, with no result: 1,615 s on 16 vCPUs (AMD EPYC)."]}